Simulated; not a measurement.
{"formula": "Sr2PdPt3As4", "space_group": "P-4m2", "property": "optical response and colour of a metal", "method": {"name": "r²SCAN", "program": "dft", "known_error": "In our tests on 21 metals, its reflectance near 633 nm missed the measured one by 4 percentage points in the median, but by 19 to 28 in copper, TiN and AuAl₂, and in an earlier test by 38 in VN."}, "notes": ["The spectrum is that of independent particles, without local fields or spin–orbit coupling. The free electrons' damping isn't calculated, but taken as 0.1 eV. The transitions between bands are smeared by 0.1 eV, and their lifetimes, which would smooth peaks and dips, are left out.", "A reflectance is a flat surface's at normal incidence, and the colour is that of its mirror reflection in daylight. They and ε are means over polarisations. The film is free-standing and has that mean ε, and the sunlight is AM1.5G. The sphere is far smaller than the wavelength, and a value for a range is a mean over photon energy.", "The lowest plasmon is taken as the first energy at which ε₁ rises through zero with an ε₂ under 2, or under 5 if that zero is sharp. The strongest peak of energy loss can lie far higher. Over 8 eV ε₁ often grazes zero, so the plasmon can be many eV wide, and another zero could have counted. Its energy hasn't been tested against measurement."], "structure": {"cell": {"a": 4.488, "c": 9.931}, "sites": [["Sr", "2g", 0, 0.5, 0.2507], ["Pd", "1a", 0, 0, 0], ["Pt", "1b", 0.5, 0.5, 0], ["Pt", "2g", 0, 0.5, 0.6176], ["As", "1c", 0.5, 0.5, 0.5], ["As", "1d", 0, 0, 0.5], ["As", "2g", 0, 0.5, 0.8699]], "relaxed_in": "r²SCAN", "starting_structure": "a calculated one from the Alexandria database"}, "values": {"unscreened_plasma_energy_of_free_electrons_eV": 3.97, "least_unscreened_plasma_energy_over_polarisations_eV": 2.57, "polarisation_of_plasmon_and_onset": "across c", "lowest_plasmon_eV": 15.01, "interband_onset_eV": null, "reflectance_percent": {"450 nm": 31, "550 nm": 47, "633 nm": 58, "650 nm": 61}, "permittivity_at_633_nm": {"ε1": -6.2, "ε2": 9.5}, "interband_ε2": {"0.5 eV": 60, "0.75 eV": 31, "1 eV": 30, "1.25 eV": 24, "1.5 eV": 24, "2 eV": 9.0, "3 eV": 7.8, "5 eV": 6.9}, "plasmonic_quality_−ε1/ε2_at_633_nm": 0.65, "colour_CIELAB": {"L*": 74, "a*": 5, "b*": 19, "C*": 19}, "sunlight_absorbed_by_an_opaque_piece_percent": 43, "daylight_through_a_10_nm_film_percent": 47, "width_of_hyperbolic_range_eV": 0.0, "absorption_of_a_small_sphere_in_water_um2_per_um3": {"400 to 700 nm": 26, "700 to 1350 nm": 5.9}, "mean_interband_ε2_from_800_to_2500_nm": 31}, "ground_state": {"method": "r²SCAN", "program": "dft", "energy_above_hull_meV_per_atom": 54, "magnetic_order": "none"}, "notes_on_the_results": {"notes": ["The free electrons' plasma energy is 3.97 eV (4.5 across c and 2.6 along c). The plasmon is given for light polarised across c, where the crystal conducts best. That polarisation's ε₁ first rises through zero at 2.47 eV, but with an ε₂ of 7.2 that is too damped to count as a plasmon. The lowest zero that is sharp, or has little loss, is the plasmon at 15.01 eV.", "Up to 8 eV, the mean ε₂ of the transitions between bands has a local peak of 8.1 at 3.6 eV. For light polarised across c, the ε₂ of the transitions between bands is already over 1 at 0.3 eV, the lowest energy that is looked at, so no onset is given. A clear window, in which it stays under 1 just above the plasmon, is looked for only where the plasmon lies under 5 eV.", "At 633 nm, depending on the polarisation, it reflects 55% across c and 65% along c, a contrast of 10 points.", "Between 0.5 and 5 eV, a small sphere of it in water absorbs with its most prominent peak at 2.40 eV, where its cross-section for each volume is 34 μm² per μm³ and ε is −2.0 + 5.5i for the polarisation that absorbs most. By 5 eV that cross-section has risen further, to 44. The sphere's plasmon needs ε₁ near −3.5 and a small ε₂.", "From 6.78 eV to 8 eV, the highest that is looked at, ε₁ is negative for one polarisation and positive for another, and that is the widest of several such stretches. But to count as hyperbolic it has to be larger in size than ε₂ in both, and no such range is 0.05 eV wide. Within that stretch it comes nearest at 7.88 eV, where ε is −1.4 + 5.7i across c and 1.2 + 6.3i along c."]}, "run_times": {"this_property": ["r²SCAN single point with independent-particle optics (10 atoms, 294 k-points, 147-point k-mesh for the optics, 166 bands, k·p interpolation between the k-points): 2.1 min on 4 vCPUs (AMD EPYC)."]}}